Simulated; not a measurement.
{"formula": "Ca4MgIn3", "space_group": "R-3m", "property": "relaxed structure and formation energy", "method": {"name": "r²SCAN", "program": "dft", "known_error": "On alloys and other crystals with few anions or none in our tests, it missed measured formation enthalpies by 0.05 eV per atom and volumes by 1.5% on average. Its competing phases and elements may have used one too. Put on one zero, their energies agreed within 0.13 meV per atom in nine of ten, but about one magnetic run in fifty ended in another state."}, "notes": ["A learned potential took the relaxation's first steps, and DFT finished it. No distortion of lower symmetry was looked for, except any that an order of spins or orbitals brings, so the crystal may be unstable against one.", "The hull is built from a list of measured and predicted phases of these elements, in the same method. Most of those were relaxed by a learned potential and then loosely by DFT, which in a few left the potential's cell as it was.", "The states at the Fermi level are averaged over about 0.1 eV.", "A label such as Ca1 counts that element's sites, in the structure's order.", "The formation energy is relative to fcc Ca, hcp Mg and tetragonal In.", "Our list of phases has no other structure of this formula, so none was compared."], "values": {"formation_energy_eV_per_atom": -0.478, "energy_above_hull_meV_per_atom": 3, "cohesive_energy_eV_per_atom": 2.63, "band_gap_eV": 0.0, "states_at_fermi_level_per_eV_per_atom": 0.44, "unenhanced_sommerfeld_coefficient_mJ_per_K2_per_mol_of_atoms": 1.03, "density_g_per_cm3": 3.83, "volume_Å3_per_atom": 28.7, "magnetic_order": "none", "dimensions_of_bonding": 3, "is_polar": false, "nearest_neighbours_Å": {"Ca–In": 3.27, "Ca–Mg": 3.36}, "neighbours": {"Ca1": "7 In (3 at 3.32 and 4 at 3.40 Å), 1 Mg at 3.40 Å and 6 Ca (3 at 3.79 and 3 at 3.85 Å)", "Ca2": "5 In (1 at 3.27, 3 at 3.28 and 1 at 3.29 Å), 3 Mg at 3.36 Å and 6 Ca (3 at 3.85 and 3 at 3.94 Å)", "Mg": "8 Ca (6 at 3.36 and 2 at 3.40 Å)", "In1": "8 Ca (2 at 3.27 and 6 at 3.32 Å) [cube]", "In2": "8 Ca (3 at 3.28, 1 at 3.29 and 4 at 3.40 Å)"}, "shortest_distances_of_other_pairs_Å": {"Mg–In": 3.79, "In–In": 3.93}, "lowest_mixture_of_other_formulas": [{"formula": "CaIn", "space_group": "I4/mmm", "share_of_atoms": 0.5, "formation_energy_eV_per_atom": -0.586, "structure_is_from": "the Materials Project"}, {"formula": "Ca2In", "space_group": "Pnma", "share_of_atoms": 0.25, "formation_energy_eV_per_atom": -0.468, "structure_is_from": "the Materials Project"}, {"formula": "Ca2Mg3In", "space_group": "P6_3/mmc", "share_of_atoms": 0.25, "formation_energy_eV_per_atom": -0.287, "structure_is_from": "our own calculations"}], "energy_above_that_mixture_meV_per_atom": 3}, "structure": {"cell": {"a": 5.454, "c": 26.734}, "sites": [["Ca", "6c", 0, 0, 0.1273], ["Ca", "6c", 0, 0, 0.3776], ["Mg", "3a", 0, 0, 0], ["In", "3b", 0, 0, 0.5], ["In", "6c", 0, 0, 0.2544]], "relaxed_in": "r²SCAN", "before_relaxation": {"source": "a calculated one from the Alexandria database", "space_group": "R-3m", "cell": {"a": 5.468, "c": 26.82}, "sites": [["Ca", "6c", 0, 0, 0.1269], ["Ca", "6c", 0, 0, 0.3772], ["Mg", "3a", 0, 0, 0], ["In", "3b", 0, 0, 0.5], ["In", "6c", 0, 0, 0.2537]]}}, "notes_on_the_results": {"notes": ["The relaxed crystal is itself among the listed phases, one from Alexandria.", "No lower state came from starting with parallel or opposed spins."]}, "run_times": {"relaxation_and_ground_state": ["The learned potential PET-MAD, first guess at the structure, which DFT may not use (8 atoms): 10 s on 4 vCPUs (Intel Xeon).", "r²SCAN single point, 7 runs (8 atoms): from 7 s (200 k-points, light settings) to 17 s (196 k-points, spin-polarised, light settings) on 4 vCPUs (AMD EPYC), summing to 90 s.", "r²SCAN single point, 4 runs (16 atoms, spin-polarised, light settings): from 7 s (98 k-points) to 12 s (100 k-points) on 16 vCPUs (AMD EPYC), summing to 40 s.", "r²SCAN relaxation (8 atoms, 196 k-points, 4 steps): 9 s on 16 vCPUs (AMD EPYC).", "r²SCAN single point with band energies (8 atoms, 196 k-points, bands at 98 k-points): 25 s on 4 vCPUs (AMD EPYC).", "Together these used 21 vCPU-minutes."]}}